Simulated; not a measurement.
{"formula": "NbMo3Ga2C2", "space_group": "P3m1", "property": "optical response and colour of a metal", "method": {"name": "r²SCAN", "program": "dft", "known_error": "In our tests on 21 metals, its reflectance near 633 nm missed the measured one by 4 percentage points in the median, but by 19 to 28 in copper, TiN and AuAl₂, and in an earlier test by 38 in VN."}, "notes": ["The spectrum is that of independent particles, without local fields or spin–orbit coupling. The free electrons' damping isn't calculated, but taken as 0.1 eV. The transitions between bands are smeared by 0.1 eV, and their lifetimes, which would smooth peaks and dips, are left out.", "A reflectance is a flat surface's at normal incidence, and the colour is that of its mirror reflection in daylight. They and ε are means over polarisations. The film is free-standing and has that mean ε, and the sunlight is AM1.5G. The sphere is far smaller than the wavelength, and a value for a range is a mean over photon energy. The dip is the lowest clear local minimum from 390 to 750 nm, and its place is only rough.", "The lowest plasmon is taken as the first energy at which ε₁ rises through zero with an ε₂ under 2, or under 5 if that zero is sharp. The strongest peak of energy loss can lie far higher. Over 8 eV ε₁ often grazes zero, so the plasmon can be many eV wide, and another zero could have counted. Its energy hasn't been tested against measurement."], "values": {"unscreened_plasma_energy_of_free_electrons_eV": 4.62, "least_unscreened_plasma_energy_over_polarisations_eV": 2.5, "polarisation_of_plasmon_and_onset": "across c", "lowest_plasmon_eV": 22.22, "interband_onset_eV": null, "reflectance_percent": {"450 nm": 49, "550 nm": 44, "633 nm": 51, "650 nm": 54}, "permittivity_at_633_nm": {"ε1": 1.6, "ε2": 15}, "dip_in_reflectance": {"wavelength_nm": 540, "reflectance_percent": 44}, "interband_ε2": {"0.5 eV": 35, "0.75 eV": 32, "1 eV": 41, "1.25 eV": 39, "1.5 eV": 22, "2 eV": 15, "3 eV": 19, "5 eV": 9.5}, "colour_CIELAB": {"L*": 74, "a*": 5, "b*": -3, "C*": 6}, "sunlight_absorbed_by_an_opaque_piece_percent": 43, "daylight_through_a_10_nm_film_percent": 29, "width_of_hyperbolic_range_eV": 0.0, "absorption_of_a_small_sphere_in_water_um2_per_um3": {"400 to 700 nm": 12, "700 to 1350 nm": 4.8}, "mean_interband_ε2_from_800_to_2500_nm": 34}, "structure": {"cell": {"a": 3.09, "c": 13.103}, "sites": [["Nb", "1a", 0, 0, 0], ["Mo", "1a", 0, 0, 0.325], ["Mo", "1b", "1/3", "2/3", 0.4997], ["Mo", "1b", "1/3", "2/3", 0.8184], ["Ga", "1a", 0, 0, 0.6585], ["Ga", "1b", "1/3", "2/3", 0.1668], ["C", "1c", "2/3", "1/3", 0.4122], ["C", "1c", "2/3", "1/3", 0.9045]], "relaxed_in": "r²SCAN", "starting_structure": "a calculated one from the Open Quantum Materials Database"}, "ground_state": {"method": "r²SCAN", "program": "dft", "energy_above_hull_meV_per_atom": 51, "magnetic_order": "none"}, "notes_on_the_results": {"notes": ["The free electrons' plasma energy is 4.62 eV (5.4 across c and 2.5 along c). The plasmon is given for light polarised across c, where the crystal conducts best. That polarisation's ε₁ first rises through zero at 0.91 eV, but with an ε₂ of 38 that is too damped to count as a plasmon. The lowest zero that is sharp, or has little loss, is the plasmon at 22.22 eV.", "Up to 8 eV, the mean ε₂ of the transitions between bands has local peaks of 43 at 1.1 eV, 20 at 2.8 eV and 14 at 6.0 eV. For light polarised across c, the ε₂ of the transitions between bands is already over 1 at 0.3 eV, the lowest energy that is looked at, so no onset is given. A clear window, in which it stays under 1 just above the plasmon, is looked for only where the plasmon lies under 5 eV.", "At 633 nm, by axis, ε is −3.7 + 14i across c and 12 + 18i along c. Depending on the polarisation, it reflects 54% across c and 47% along c, a contrast of 7 points.", "Between 0.5 and 5 eV, a small sphere of it in water absorbs with its most prominent peak at 4.76 eV, where its cross-section for each volume is 44 μm² per μm³ and ε is −0.42 + 10i for the polarisation that absorbs most. The sphere's plasmon needs ε₁ near −3.5 and a small ε₂.", "From 2.95 eV to 3.75 eV, ε₁ is negative for one polarisation and positive for another, and that is the widest of several such stretches. But to count as hyperbolic it has to be larger in size than ε₂ in both, and no such range is 0.05 eV wide. Within that stretch it comes nearest at 3.39 eV, where ε is 2.1 + 17i across c and −2.0 + 17i along c."]}, "run_times": {"this_property": ["r²SCAN single point with independent-particle optics (8 atoms, 784 k-points, 102 bands, k·p interpolation between the k-points): 69 s on 4 vCPUs (AMD EPYC)."]}}